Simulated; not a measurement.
{"formula": "RbTlThBr6", "space_group": "P-31c", "property": "relaxed structure and formation energy", "method": {"name": "r²SCAN+rVV10", "program": "our DFT code"}, "notes": ["A learned potential took the relaxation's first steps, and DFT finished it. No distortion of lower symmetry was looked for, except any that an order of spins or orbitals brings, so the crystal may be unstable against one.", "The values with spin–orbit coupling rest on a further run, with no atom moved. All the others leave it out. In our tests on ThN and ThTe, the coupling raised the formation energy by 0.01 eV per atom in our DFT code, but by 0.06 and 0.03 in VASP.", "The hull is built from a list of measured and predicted phases of these elements, in the same method. Most of those were relaxed by a learned potential and then loosely by DFT, which in a few left the potential's cell as it was.", "In our tests the cohesive energies of Th to Cm missed by up to 1 eV per atom.", "Without spin–orbit coupling, which lowers free atoms of Tl, Pb, Bi and Po, the cohesive energy is too high.", "The formation energy is relative to bcc Rb, hcp Tl, fcc Th and solid Br₂.", "Our list of phases has no other structure of this formula, so none was compared.", "Thorium has no stable isotope, so this crystal is radioactive.", "Without spin–orbit coupling, the gap in r²SCAN+rVV10 of a halide of Tl or Pb is typically about 10% too narrow.", "With spin–orbit coupling a gap in r²SCAN+rVV10 is usually too narrow, so it needn't be nearer the real one than the gap without."], "structure": {"cell": {"a": 8.256, "c": 12.352}, "sites": [["Rb", "2c", "1/3", "2/3", 0.25], ["Tl", "2b", 0, 0, 0], ["Th", "2d", "2/3", "1/3", 0.25], ["Br", "12i", 0.0521, 0.3807, 0.6194]], "relaxed_in": "r²SCAN+rVV10", "before_relaxation": {"source": "a calculated one from the Alexandria database", "space_group": "P-31c", "cell": {"a": 8.347, "c": 13.11}, "sites": [["Rb", "2c", "1/3", "2/3", 0.25], ["Tl", "2b", 0, 0, 0], ["Th", "2d", "2/3", "1/3", 0.25], ["Br", "12i", 0.0561, 0.3827, 0.6251]]}}, "values": {"formation_energy_eV_per_atom": -1.727, "energy_above_hull_meV_per_atom": 67, "cohesive_energy_eV_per_atom": 3.77, "band_gap_eV": 3.89, "gap_is_direct": true, "least_direct_gap_eV": 3.89, "density_g_per_cm3": 4.56, "volume_Å3_per_atom": 40.51, "magnetic_order": "none", "formation_energy_with_spin_orbit_eV_per_atom": -1.706, "band_gap_with_spin_orbit_eV": 3.71, "least_direct_gap_with_spin_orbit_eV": 3.71, "dimensions_of_bonding": 3, "is_polar": false, "nearest_neighbours_Å": {"Th–Br": 2.84, "Tl–Br": 3.3, "Rb–Br": 3.41}, "neighbours": {"Rb": "6 Br at 3.41 Å [RbBr₆ octahedron, angles 72 to 99°]", "Tl": "6 Br at 3.30 Å [TlBr₆ octahedron, angles 78 to 102°]", "Th": "6 Br at 2.84 Å [ThBr₆ octahedron]", "Br": "1 Th at 2.84 Å, 1 Tl at 3.30 Å and 1 Rb at 3.41 Å"}, "lowest_mixture_of_other_formulas": [{"formula": "Rb2ThBr6", "space_group": "C2/c", "share_of_atoms": 0.5, "formation_energy_eV_per_atom": -2.041, "structure_is_from": "our own calculations"}, {"formula": "Tl2ThBr6", "space_group": "C2/c", "share_of_atoms": 0.5, "formation_energy_eV_per_atom": -1.547, "structure_is_by_analogy": true}], "energy_above_that_mixture_meV_per_atom": 67}, "notes_on_the_results": {"notes": ["Through its 6 Br, Tl shares corners with 6 Th. Through its 6 Br, Th shares corners with 6 Tl. That count leaves out Rb.", "No moments survive from a start with parallel spins.", "The band gap is direct, at Γ."], "on_the_method": {"known_error": "On compounds with a large volume per atom in our tests, it missed measured formation enthalpies by 0.06 eV per atom and volumes by 1.7% on average. Its competing phases and elements may have used any of our builds. Put on one zero, their energies agreed within 0.13 meV per atom in nine of ten, but about one magnetic run in fifty ended in another state."}}, "run_times": {"relaxation_and_ground_state": ["The learned potential PET-MAD, first guess at the structure, which DFT may not use (18 atoms): 13 s on 4 vCPUs (AMD EPYC).", "Our DFT code, r²SCAN+rVV10 single point, 2 runs (18 atoms): 15 s (12 k-points) and 63 s (18 k-points, spin-polarised) on 4 vCPUs (Intel Xeon).", "Our DFT code, r²SCAN+rVV10 relaxation, 2 runs (18 atoms): 11 s (75 k-points, 2 steps) and 21 s (18 k-points, 7 steps) on 16 vCPUs (Intel Xeon).", "Our DFT code, r²SCAN+rVV10 single point with band energies (18 atoms, 18 k-points, bands at 32 k-points): 20 s on 16 vCPUs (Intel Xeon).", "Our DFT code, r²SCAN+rVV10 single point with band energies (18 atoms, 18 k-points, bands at 3 k-points): 22 s on 4 vCPUs (Intel Xeon).", "Our DFT code, r²SCAN+rVV10+SOC single point with band energies, 2 runs (18 atoms, 12 k-points): 24 s (bands at 8 k-points) and 27 s (with a search for the band edges over many further k-points) on 16 vCPUs (Intel Xeon).", "Together these used 35 vCPU-minutes."]}}